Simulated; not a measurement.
{"formula": "LaCrF6", "space_group": "Fm-3m", "property": "relaxed structure and formation energy", "method": {"name": "r²SCAN+U (U = 1 eV on Cr)", "program": "dft", "known_error": "On oxides and halides with a U in our tests, it missed measured formation enthalpies by 0.03 eV per atom and volumes by 1% on average. Its competing phases and elements may have used any of our builds. Put on one zero, their energies agreed within 0.13 meV per atom in nine of ten, but about one magnetic run in fifty ended in another state."}, "notes": ["A learned potential took the relaxation's first steps, and DFT finished it. No distortion of lower symmetry was looked for, except any that an order of spins or orbitals brings, so the crystal may be unstable against one.", "The hull is built from a list of measured and predicted phases of these elements, in the same method. Most of those were relaxed by a learned potential and then loosely by DFT, which in a few left the potential's cell as it was.", "The energies of the metals with a U, and of O₂, F₂ and Cl₂, each have a shift that is fitted to measured formation enthalpies.", "In our tests on fluorides of Cr and Co, the method favoured the metal's higher valence by about 0.2 eV per metal atom, which bears on the energy above the hull.", "The formation energy is relative to double hcp La, Cr's fitted energy and F₂'s fitted energy.", "Our list of phases has no other structure of this formula, so none was compared.", "Its gap is called direct or indirect in the zone of the magnetic cell, which is twice as large as the crystal's primitive cell and folds its bands.", "In our tests on five chlorides and bromides, the gap in r²SCAN with a U was up to 1.5 eV too narrow. We have tested no fluoride, whose gap may be several eV too narrow.", "r²SCAN+U can choose the wrong magnetic order, or give one to a crystal that really has none."], "structure": {"cell": {"a": 8.477}, "sites": [["La", "4a", 0, 0, 0], ["Cr", "4b", 0.5, 0.5, 0.5], ["F", "24e", 0.2747, 0, 0]], "relaxed_in": "r²SCAN+U (U = 1 eV on Cr)", "before_relaxation": {"source": "a calculated one from the Alexandria database", "space_group": "Fm-3m", "cell": {"a": 8.551}, "sites": [["La", "4a", 0, 0, 0], ["Cr", "4b", 0.5, 0.5, 0.5], ["F", "24e", 0.2724, 0, 0]]}}, "values": {"formation_energy_eV_per_atom": -3.699, "energy_above_hull_meV_per_atom": 85, "band_gap_eV": 4.2, "gap_is_direct": true, "least_direct_gap_eV": 4.2, "density_g_per_cm3": 3.32, "volume_Å3_per_atom": 19.04, "magnetic_order": "antiferromagnetic", "kind_of_order_is_decided_in_this_method": true, "net_moment_μB_per_formula_unit": 0.0, "dimensions_of_bonding": 3, "is_polar": false, "nearest_neighbours_Å": {"Cr–F": 1.91, "La–F": 2.33}, "neighbours": {"La": "6 F at 2.33 Å [LaF₆ octahedron]", "Cr": "6 F at 1.91 Å [CrF₆ octahedron]", "F": "1 Cr at 1.91 Å and 1 La at 2.33 Å"}, "lowest_mixture_of_other_formulas": [{"formula": "CrF3", "space_group": "R-3c", "share_of_atoms": 0.5, "formation_energy_eV_per_atom": -3.044, "structure_is_from": "the Materials Project"}, {"formula": "LaF3", "space_group": "P-3c1", "share_of_atoms": 0.5, "formation_energy_eV_per_atom": -4.524, "structure_is_from": "the Materials Project"}], "energy_above_that_mixture_meV_per_atom": 85}, "notes_on_the_results": {"notes": ["The lowest orders that were compared lie within 1 meV per magnetic atom of each other, so in this method the crystal would order only below about 10 K, if at all, unless other pairs of spins couple more strongly.", "Through its 6 F, La shares corners with 6 Cr. Through its 6 F, Cr shares corners with 6 La.", "Occupations of the d shells' natural orbitals, out of 1 for each spin, with U = 1 eV on Cr: Cr, majority 0.97 × 3, 0.24 × 2 and minority 0.19 × 2, 0.08 × 3."]}, "run_times": {"relaxation_and_ground_state": ["The learned potential PET-OMat, first guess at the structure, which DFT may not use (8 atoms): 10 s on 4 vCPUs (AMD EPYC).", "r²SCAN+U single point, 6 runs (spin-polarised): from 6 s (8 atoms, 4×4×4 k-mesh) to 19 s (8 atoms, 8×8×8 k-mesh) on 4 vCPUs (AMD EPYC), summing to 78 s.", "r²SCAN+U single point (16 atoms, 256 k-points, spin-polarised): 12 s on 16 vCPUs (AMD EPYC).", "r²SCAN+U relaxation (8 atoms, 4×4×4 k-mesh, spin-polarised, 5 steps): 14 s on 4 vCPUs (AMD EPYC).", "r²SCAN+U single point (8 atoms, 4×4×4 k-mesh, light settings): 6 s on 4 vCPUs (AMD EPYC).", "r²SCAN+U single point with band energies, 3 runs (16 atoms, 256 k-points, spin-polarised): from 11 s (bands at 8 k-points) to 16 s (bands at 39 k-points) on 16 vCPUs (AMD EPYC), summing to 41 s.", "Together these used 21 vCPU-minutes."]}}